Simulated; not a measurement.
{"material": "amorphous B₇₂Si₂₀C₈ at 2.234 g/cm³", "nominal_atomic_percent": {"B": 72.0, "C": 8.0, "Si": 20.0}, "how_its_cells_were_made": "Learned potentials (NEPs) cooled 6 melts of about 100 atoms (starting temperature 2700 to 2900 K) at 5.9 to 6.3 K/ps, at the stated density. Of several coolings of each, the amorphous one of lowest energy was annealed by the learned potential PET-MAD. The amorphous ones were 6 from NEP89. VASP, in r²SCAN+rVV10 without spin, then relaxed each glass's atoms at 0 K. Springs hindered gas molecules from forming while it was hot. The density is an input. So fast a quench leaves far more dangling bonds than a real film has, and the composition may really crystallise or unmix.", "cell": "Number 5 of 6. One cell's values scatter about the glass's.", "atoms_in_the_cell": {"B": 72, "C": 8, "Si": 20}, "structure": {"method": "A learned potential's quench, last relaxed in r²SCAN+rVV10 by our DFT code.", "cubic_cell_side_angstrom": 10.22, "positions_angstrom": {"B": [[1.47, 9.8, 4.15], [0.28, 4.63, 8.14], [2.71, 9.29, 6.91], [6.37, 8.88, 4.0], [5.87, 0.47, 0.12], [9.46, 3.26, 7.59], [0.1, 8.1, 9.13], [8.46, 3.38, 0.23], [0.4, 7.0, 1.14], [0.83, 1.16, 3.3], [7.99, 3.66, 6.71], [5.17, 4.2, 10.13], [4.12, 8.58, 1.28], [7.66, 5.93, 4.73], [4.87, 8.63, 4.87], [9.43, 9.59, 9.93], [5.89, 5.41, 4.34], [10.03, 1.76, 8.57], [0.09, 9.37, 5.06], [6.8, 2.62, 4.13], [0.73, 8.19, 3.8], [9.57, 0.36, 3.81], [2.66, 2.94, 8.36], [5.91, 3.33, 6.92], [10.0, 8.31, 2.03], [9.88, 0.67, 2.06], [0.97, 8.63, 0.53], [6.18, 9.41, 5.67], [8.6, 4.59, 5.11], [9.85, 3.45, 9.29], [3.48, 0.05, 1.8], [8.64, 6.87, 1.56], [7.42, 4.38, 3.74], [9.75, 1.82, 4.68], [4.07, 8.53, 9.7], [0.93, 9.23, 7.79], [2.5, 0.41, 3.22], [0.58, 7.72, 7.14], [6.44, 9.99, 2.82], [4.57, 1.29, 1.05], [2.35, 7.63, 6.85], [6.98, 2.17, 5.91], [8.02, 5.56, 6.45], [0.67, 3.81, 6.58], [4.52, 1.1, 9.46], [5.21, 9.78, 8.94], [6.92, 0.51, 6.39], [1.64, 1.44, 7.98], [3.05, 0.84, 0.27], [2.42, 4.77, 0.39], [5.28, 9.97, 1.64], [6.2, 9.6, 7.4], [6.79, 3.84, 0.24], [1.6, 5.8, 1.52], [5.37, 2.94, 5.28], [0.46, 2.17, 1.77], [2.48, 6.8, 2.73], [8.91, 2.19, 1.52], [3.34, 10.01, 9.1], [5.69, 8.89, 0.25], [1.58, 4.12, 9.29], [1.97, 4.31, 7.57], [2.18, 6.76, 5.43], [5.24, 4.74, 6.04], [3.44, 5.86, 1.47], [9.41, 8.77, 3.76], [5.75, 3.82, 3.6], [2.66, 9.29, 0.43], [6.66, 4.89, 7.28], [8.31, 2.93, 5.01], [2.09, 2.71, 6.74], [6.43, 6.06, 5.97]], "C": [[9.84, 9.6, 1.17], [8.99, 0.62, 9.05], [2.15, 10.19, 7.98], [3.91, 7.21, 2.15], [1.77, 7.12, 4.05], [3.9, 4.53, 0.87], [10.05, 9.21, 6.63], [8.71, 8.2, 9.03]], "Si": [[3.39, 9.97, 5.06], [1.39, 2.17, 10.01], [4.97, 3.22, 1.77], [3.26, 5.51, 6.63], [9.54, 6.33, 7.64], [8.49, 9.6, 7.69], [7.81, 1.19, 2.96], [4.68, 2.87, 8.58], [0.51, 4.14, 2.32], [8.47, 4.79, 1.96], [5.11, 7.13, 3.58], [4.1, 7.06, 8.31], [5.55, 7.72, 6.63], [7.69, 1.43, 10.17], [7.39, 7.53, 0.04], [6.23, 5.67, 9.1], [0.25, 1.81, 6.52], [7.93, 7.48, 3.48], [0.16, 3.92, 4.63], [3.57, 2.04, 5.44]]}}, "density": {"method": "It's an input.", "g_per_cm3": 2.23}, "pressure": {"method": "The static pressure at that density, in r²SCAN+rVV10 by our DFT code.", "known_error": "It was within 1.5 GPa of VASP's in 19 films. It depends on the quench, and isn't a prediction of a deposited film's stress.", "gpa": -7.3}, "thermal_conductivity": {"method": "Calculated by the harmonic theory of Allen and Feldman, in r²SCAN+rVV10 without spin, by our plane-wave PAW DFT code. That relaxed the cell's atoms again at its volume, to 0.003 eV/Å, and found its force constants by perturbation theory, at 500 eV and the k-point (¼, ¼, ¼). They were interpolated to 4×4×4 wavevectors. The long-ranged forces of the Born charges are left out in this cell, where the filled and empty levels at that k-point, which may be a defect's, lie within 0.5 eV, and the levels there are smeared by 0.05 eV. A mode's diffusivity sums its couplings to the others by the heat flux, and we gave that sum's delta function a Gaussian's standard deviation of 1.8 meV, which is four spacings of the lower half of the modes. The modes have Bose–Einstein statistics, and the structure is frozen at every temperature. Anharmonicity, the long free paths of sound waves, any electrons' heat and a film's interfaces are left out.", "known_error": "It failed its check, and can read far too low. For 17 films of silicon nitride, silicon and carbon at room temperature, it gave a median 0.7 of the measured value, and 0.4 to 1.0 for eight in ten. It told them apart no better than one constant does. Hydrogenated silicon came out at a third of the measured value, and a bulk diamond-like carbon at under a tenth. Three carbon films read 0.8 to 1.5 at room temperature, and 0.4 to 0.9 at 100 K.", "cautions": ["Some of these results are doubtful; see the notes after them."], "at_300_k_w_per_m_k": 0.999, "along_x_y_and_z_at_300_k_w_per_m_k": [0.993, 0.952, 1.05], "by_temperature_w_per_m_k": {"100 K": 0.41, "150 K": 0.636, "200 K": 0.8, "250 K": 0.916, "300 K": 0.999, "400 K": 1.1, "500 K": 1.16, "600 K": 1.19}, "notes_on_the_results": {"cautions": ["In this cell, halving or doubling the Gaussian changes the value at 100 K by 19%."]}}, "run_times": ["r²SCAN+rVV10 relaxation, perturbation theory and Allen–Feldman sums in our DFT code (100 atoms): 399 s on 16 vCPUs (AMD EPYC)."]}